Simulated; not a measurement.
{"step": "Ru(dmbd)(CO)* → Ru(dmbd)* + CO*", "abbreviations": {"dmbd": "2,3-dimethylbutadiene, C6H10"}, "face": "RuAl(110)", "about": "Part of a network of reactions for the thermal atomic layer deposition of RuAl on itself. The slab was cut from the crystal at rev-vdW-DF2's lattice (a = 2.993 Å), and is 6.3 Å thick, with its lowest 50% of atoms held and Al and Ru outermost. In rev-vdW-DF2 its surface energy is 42% above that of the lowest face that was tried, (100), at chemical potentials midway between those of the film's equilibria with its two neighbouring solids. In rev-vdW-DF2's tests of this slab with Cl, CO and an adatom, a finer k-mesh than the energies' moved an energy of adsorption by up to 0.007 eV (0.4%), a wider cell (where the site was the same) by 0.01 eV (0.6%), and more held layers by 0.05 eV (2.7%), where the percentages are of those energies' mean size. The clean slab has no moment in rev-vdW-DF2, but r²SCAN+rVV10 has a magnetic state that is 1 meV an atom lower, which isn't used.", "method": "Plane-wave PAW DFT in our DFT code. rev-vdW-DF2 made the structures and vibrations, from starts that learned potentials proposed, and r²SCAN+rVV10, optB88-vdW and RPBE are single points on those structures. optB88-vdW is close kin to rev-vdW-DF2, so their agreement shows little, and RPBE has no dispersion, so it binds large fragments too weakly. A star marks what is adsorbed. Each fragment is alone in its cell on a clean face, where a film that grows is crowded and rough. Energies are electronic, with no zero-point energy unless they say so. The slab is Al32Ru32, with its lowest 32 atoms held, in a cell of 1.01 nm² by 25 Å, with a dipole correction. Its k-mesh is 2×2 shifted for structures and 3×3 for energies, which are extrapolated from a Gaussian smearing of 0.2 eV. Each energy had a search for lower electronic states. rev-vdW-DF2's also tested for a magnet, and the other methods have spin only where it found one. Wavenumbers are with the slab held still, so by the reduced mass the stretch of a bond to one of its atoms is too low, by up to about half where that atom is much the lighter. Reactants and products are each at their lowest found, and apart, from runs that aren't among those timed here. Atoms count as bonded within 1.22 times the sum of their covalent radii plus 0.1 Å, and hollows of different stacking aren't told apart.", "search": "The learned potential PET-MAD began 18 scans and 40 guesses with the bonds half made, and refined the lowest, which it also tried at 24 other places. Another learned potential climbed from 32 copies of the lowest tops. DFT tried 4 of the lowest paths, and a lower one may exist. Moves between sites and conformers are taken to be faster than the step. One calculator jumped between all these structures, which is the likely cause of any warning on its trajectory's energy.", "known_errors": ["Against 15 barriers of small molecules on Ru, Rh, Ir and NiAl, derived from measurements (three are those of functionals that match molecular beams, one of them RPBE), the mean absolute error was 0.41 eV (46% of the mean size) in rev-vdW-DF2, 0.50 (55%) in r²SCAN+rVV10, 0.35 (39%) in optB88-vdW and 0.16 (18%) in RPBE. On average rev-vdW-DF2 put the 7 from the gas 0.56 eV (77%) too low, the 5 splittings on the surface 0.29 eV (31%) too low and the 3 recombinations 0.28 eV (22%) too high. In rev-vdW-DF2, 29 differences between them of over 0.2 eV (0.87 on average) were 58% off, and 86% had the right sign. So rev-vdW-DF2 missed our pass mark (0.2 eV and 25%, with differences under 50% off and 85% right in sign). RPBE met it. Trends between faces are barely tested. No measured case had a halogen, a precursor or a large ligand, or was on Mo or a silicide.", "In all 26 whole reactions that were checked against tabulated enthalpies (of metal halides, carbonyls and RuO₄), all four methods put the way from the gaseous precursor to the film too far uphill, by a mean 1.6 to 1.9 eV a molecule (47% to 57% of the mean size). Their spread doesn't show this error, and how it's shared among the steps is unknown.", "A random 162 steps were searched again on PET-MAD alone, about three times as hard and from another seed. In rev-vdW-DF2 its top was over 0.1 eV lower (about 14% of a typical barrier) in 24, and that much higher in 11. Only 10 of the lower ones were converged saddles that lead to the products, and those were at most 0.5 eV lower.", "As a test of the program alone, VASP made r²SCAN+rVV10 single points on the same structures for 1099 steps of smaller fragments without spin. Its barriers differed from our DFT code's by a mean 0.004 eV (0.6% of their mean size), and by at most 0.03."], "outcome": "The top is a saddle that was converged on DFT's forces, with a negative curvature along its mode. DFT relaxations from its two sides gave the structures before and after it. Those could stop at 0.05 eV/Å, so either may be a shelf and no true minimum.", "top_above_the_reactants_eV": {"rev-vdW-DF2": 0.34, "r²SCAN+rVV10": 0.42, "optB88-vdW": 0.25, "RPBE": 0.19, "range": "0.23 eV, 77% of their mean size (0.17 eV without RPBE)"}, "reaction_energy_eV": {"rev-vdW-DF2": -0.13, "r²SCAN+rVV10": 0.01, "optB88-vdW": -0.24, "RPBE": -0.44, "range": "0.45 eV, 220% of their mean size (0.25 eV without RPBE)", "signs": "too near zero to tell"}, "rates": {"about": "By transition-state theory, at kT/h over the highest in free energy of the top and the two sides, with no tunnelling, diffusion or count of equivalent paths. Where two fragments meet, a constant is per site, and is to be multiplied by both coverages. The adsorbate's atoms vibrate harmonically on a rigid slab, with imaginary modes and those under 50 cm⁻¹ raised to that, which understates the entropy of what is loosely bound.", "°C": [200, 300, 400], "forward": {"rev-vdW-DF2_zero_point_change_to_the_top_eV": 0.0, "rev-vdW-DF2_prefactor_over_the_top_at_300_°C_per_s": "3.6e+13", "log10_rate_constant_per_s": {"rev-vdW-DF2": [9.8, 10.6, 11.0], "r²SCAN+rVV10": [9.0, 9.9, 10.5], "optB88-vdW": [10.9, 11.4, 11.8], "RPBE": [11.5, 11.9, 12.2], "range": [2.5, 2.0, 1.7], "range_without_RPBE": [1.9, 1.5, 1.3]}}, "backward": {"rev-vdW-DF2_zero_point_change_to_the_top_eV": -0.03, "rev-vdW-DF2_prefactor_over_the_top_at_300_°C_per_s": "1.1e+12", "log10_rate_constant_per_s": {"rev-vdW-DF2": [7.3, 8.2, 8.7], "r²SCAN+rVV10": [8.0, 8.7, 9.2], "optB88-vdW": [7.2, 8.0, 8.6], "RPBE": [5.7, 6.8, 7.6], "range": [2.3, 1.9, 1.6], "range_without_RPBE": [0.8, 0.7, 0.6]}}}, "in_rev-vdW-DF2": {"apart": {"Ru(dmbd)(CO)*": "Ru to 2 Al and 2 Ru; C to 1 Ru; C to 1 Al and 2 Ru; O to 1 Ru", "Ru(dmbd)*": "Ru to 2 Al and 2 Ru", "CO*": "C to 1 Ru"}, "along_the_path": {"before": {"eV_against_the_top_on_the_structures_mesh": -0.06, "parting_Ru1–C18_Å": 2.13, "bonded": "Ru to 2 Al and 2 Ru; C to 1 Ru"}, "top": {"eV_against_the_top_on_the_structures_mesh": 0.0, "parting_Ru1–C18_Å": 2.94, "bonded": "Ru to 2 Al and 2 Ru; C to 1 Ru"}, "after": {"eV_against_the_top_on_the_structures_mesh": -0.08, "parting_Ru1–C18_Å": 3.4, "bonded": "Ru to 2 Al and 2 Ru; C to 2 Ru"}}, "at_the_top": {"bonds_to_the_slab_Å": {"Ru1–Ru(s)": [2.35, 2.65], "Ru1–Al(s)": [2.72, 2.93], "C18–Ru(s)": [1.88]}, "own_bonds_Å": {"Ru1–C2": 2.14, "Ru1–C5": 2.24, "C2–C5": 1.43, "C5–C6": 1.5, "Ru1–C10": 2.22, "C5–C10": 1.44, "Ru1–C11": 2.17, "C10–C11": 1.43, "C10–C14": 1.5, "C18–O19": 1.18}, "bader_charge_e": -0.49, "bader_charges_e": {"Ru1": 0.1, "C2": -0.14, "C5": -0.06, "C6": 0.02, "C10": -0.06, "C11": -0.15, "C14": 0.02, "C18": 0.7, "O19": -1.13}, "work_function_eV": {"clean": 4.91, "with_it": 4.27}, "d_band_centre_of_the_bonded_atoms_when_clean_eV": -0.83, "largest_move_of_a_slab_atom_Å": 0.21, "wavenumbers_cm-1": "27i 43 58 59 79 87 108 148 161 171 187 198 284 293 342 358 368 417 435 436 467 487 553 689 696 717 874 884 911 960 976 980 992 1003 1165 1256 1322 1339 1359 1387 1412 1417 1430 1445 1452 1456 1834 2835 2925 2954 2984 2994 3016 3017 3023 3076 3098", "structure_Å": "Ru1 0.00 0.00 1.92; C2 -1.52 0.21 3.41; H3 -1.09 1.02 4.02; H4 -2.57 0.37 3.16; C5 -1.06 -1.13 3.54; C6 -2.00 -2.29 3.39; H7 -2.00 -2.91 4.30; H8 -3.03 -1.94 3.22; H9 -1.74 -2.96 2.55; C10 0.36 -1.34 3.65; C11 1.22 -0.20 3.70; H12 2.30 -0.38 3.61; H13 0.96 0.70 4.26; C14 0.95 -2.72 3.60; H15 0.35 -3.43 3.01; H16 1.01 -3.13 4.63; H17 1.97 -2.70 3.19; C18 1.76 2.35 1.74; O19 2.06 2.83 2.78; Al(s) 2.02 -1.01 0.05; Al(s) -1.42 1.46 0.10; Ru(s) 1.26 1.51 0.14; Ru(s) -0.64 -1.11 -0.05"}}, "run_times": ["a search for a fragment's poses with the learned potential PET-MAD (83 atoms): 832 s on 16 vCPUs (AMD EPYC).", "a search for a step's saddles with the learned potential PET-MAD (83 atoms): 1,032 s on 16 vCPUs (AMD EPYC).", "rev-vdW-DF2 search for a saddle and its ends in our DFT code, with the learned potential PET-MAD choosing the steps, 2 runs (83 atoms): 332 to 886 s each on 16 vCPUs (AMD EPYC).", "rev-vdW-DF2 relaxation of a slab in our DFT code (64 atoms): 22 s on 16 vCPUs (AMD EPYC).", "rev-vdW-DF2 single point on a slab in our DFT code, with a search for lower electronic states, 3 runs (64 to 83 atoms): 15 to 615 s each on 16 vCPUs (AMD EPYC, Intel Xeon).", "r²SCAN+rVV10 single point on a slab in our DFT code, with a search for lower electronic states, 2 runs (64 to 83 atoms): 173 to 202 s each on 16 vCPUs (Intel Xeon).", "optB88-vdW single point on a slab in our DFT code, with a search for lower electronic states, 2 runs (64 to 83 atoms): 29 to 39 s each on 16 vCPUs (AMD EPYC).", "RPBE single point on a slab in our DFT code, with a search for lower electronic states, 2 runs (64 to 83 atoms): 24 to 45 s each on 16 vCPUs (AMD EPYC, Intel Xeon).", "searches for saddles and their ends with a learned potential, and not DFT (83 atoms): 25 s on one shared H100.", "rev-vdW-DF2 force constants of an adsorbate by finite differences in our DFT code, 4 runs (83 atoms): 348 to 1,120 s each on 16 vCPUs (AMD EPYC, Intel Xeon)."]}